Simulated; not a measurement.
{"formula": "Mg2Co5AlB2", "space_group": "P4/mbm", "property": "Bader charges", "method": {"name": "r²SCAN, with Bader's analysis of the density", "program": "our DFT code", "known_error": "In our tests on over 100 crystals, our DFT code's and VASP's mean charges of an element differed by 0.01 e in the median, and by about 0.3 e at most, in perchlorates, where our DFT code's match a calculation with all the electrons."}, "notes": ["Sites are numbered by element in the order of the structure's list, and are given only where an element's atoms differ by 0.05 e or more.", "A Bader charge is not an oxidation state: in a salt it's usually smaller, and in an alloy it also counts how the atoms share the space.", "Our own script averages the atoms' charges, and gives any maximum of the density on a bond between two like atoms of a non-metal or metalloid to those atoms.", "Electrons between the atoms, as in an electride, count as an atom's unless the density has a maximum there.", "The remaining notes are on the crystal's structure and ground state.", "r²SCAN puts the magnetic metals Cr, Fe and Co too low in energy beside many of their compounds, so one that has been made can seem unstable, most of all where that element is among its competing phases."], "structure": {"cell": {"a": 8.74, "c": 2.759}, "sites": [["Mg", "4g", 0.1771, 0.6771, 0], ["Co", "2c", 0, 0.5, 0.5], ["Co", "8j", 0.0687, 0.2211, 0.5], ["Al", "2a", 0, 0, 0], ["B", "4g", 0.3776, 0.8776, 0]], "relaxed_in": "r²SCAN", "starting_structure": "a calculated one from the Alexandria database"}, "values": {"mean_charges_e": {"Mg": 1.61, "Co": -0.81, "Al": 1.77, "B": -0.48}, "charges_of_unlike_sites_e": {"Co1": -0.39, "Co2": -0.91}, "mean_basin_volumes_Å3": {"Mg": 4.9, "Co": 14.6, "Al": 6.2, "B": 8.2}}, "ground_state": {"method": "r²SCAN", "program": "our DFT code", "energy_above_hull_meV_per_atom": 19, "magnetic_order": "none"}, "run_times": {"this_property": ["Our DFT code, r²SCAN single point with Bader charges (20 atoms, 384 k-points): 73 s on 4 vCPUs (AMD EPYC)."]}}